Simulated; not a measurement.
{"material": "amorphous SiO₂/largely crystalline HfO₂ with an oxide layer of 50% Sc and 50% Tc", "family": "dipole layers between amorphous silica and largely crystalline hafnia", "design": {"dopant": "Sc", "codopant": "Tc", "share": 50}, "added_cations_1e14_per_cm2": {"Sc": 3.63, "Tc": 3.63}, "method": "Learned potentials made this structure. NEP89 quenched the two films, and PET-MAD relaxed them, and then, with every mass set to 25 u, melted the middle of the stack at 5000 K, held it at 3200 K for 4.5 ps, cooled it to 1400 K in 9 ps and then to 100 K, and relaxed it. r²SCAN at 500 eV (PAW, Γ point, dipole correction) then relaxed it for up to 12 steps, towards 0.12 eV/Å. Atoms tagged 0 stayed where the potentials put them, and those tagged 2 moved as one body. The undoped stacks' and crystalline oxides' values were calculated beforehand in the DFT code, with the same PAW files. A threshold shift is the vacuum step of a blank, which is the same stack with a layer of HfO₂, less this stack's. In trials with Tc alone, no chain of bonds joined the silica to the hafnia in 8 of 11 cells. The shift of such a cell is that of two separate faces with the oxide between them, and not of a bonded gate stack.", "check_against_measurements": "This method missed its check: for six elements, differences between mean shifts were 0.32 V off, where 0.25 was allowed and predicting no change gives 0.44. That supports a large change's direction, and not its size. The other quantities are unchecked. Measured with Sc alone, in other stacks: −0.05 V for a whole film of its oxide, with fixed charge taken out (Adachi et al., ECS Transactions 11(4), 157, 2007). No measured shift was compared for Tc.", "limits": "There is no silicon channel, gate metal or fixed charge, and the layer was put at the interface by hand. The potentials have no explicit long-range electrostatics. PET-MAD's energies favour large dipoles more than r²SCAN's do, so it probably exaggerates differences between layers. The slab's free faces can set its gap. The melt's height is fixed by an assumed volume for each oxide, which the added thickness mostly repeats.", "note": "This is one small glass. Its step scatters from glass to glass by 0.6 to 1.2 V, depending on the layer, so only the mean of many is a prediction. A state's shares are as the DFT code divides it among the atoms, and another division would give other shares.", "zero_of_the_shifts": "The blank only adds HfO₂ to HfO₂, which should shift nothing, yet its vacuum step lies 0.26 ± 0.05 V from that of the stack with no layer, for an unknown cause. So the zero of these shifts is unsure by about that much, and those from the blank were mostly more negative than the measured ones. This layer's mean shift is negative from the blank and positive from the stack with no layer, so the calculation doesn't show which way it moves a threshold.", "threshold_shift_of_all_cells_V": {"mean": -0.241, "standard_error": 0.084, "cells": 105, "mean_from_the_stack_with_no_layer": 0.039}, "left_out_of_the_mean_because": "the gap was under 0.2 eV", "r2SCAN": {"vacuum_step_hafnia_less_silica_eV": -0.845, "slab_gap_eV": 0.013, "highest_filled_state_shares": {"O": 0.38, "Si": 0.0, "Hf": 0.04, "Tc": 0.58, "Sc": 0.0}, "lowest_empty_state_shares": {"O": 0.42, "Si": 0.0, "Hf": 0.01, "Tc": 0.53, "Sc": 0.03}, "threshold_shift_V": -0.773, "largest_force_left_eV_per_angstrom": 0.417, "dopants": {"Sc": {"effective_coordination_number": 4.97, "oxygen_bond_angstrom": 2.065, "share_of_its_oxygens_on_Si": 0.28, "share_of_its_oxygens_on_Hf": 0.44}, "Tc": {"effective_coordination_number": 4.62, "oxygen_bond_angstrom": 1.814, "share_of_its_oxygens_on_Si": 0.05, "share_of_its_oxygens_on_Hf": 0.59}}, "Si_O_Si_bridges": 45, "oxygens_on_one_Si": 6, "O_O_bonds": 1}, "structure_from_the_learned_potentials": {"cell_angstrom": [10.5, 10.5, 31.0], "elements": "O O O O O O Si Si O Si Si O Si Si O O O Si O O O O O Si O Si O O O O O O Si O O Si Si Si O Si O O O O Si O O O Si O O Si Si Si O Si O O O Si O Si O O O Si O O O Si O O O Hf O Hf O O Hf O O O O O Hf Hf O O O O O O Hf O Hf O O O O Hf O O O O O O Hf Hf Hf Hf O O Hf O O O Hf Hf O O O Hf O O O Hf Hf Hf O Hf O O O Hf Hf O O Hf O O O O O Hf Tc O Tc O O O O Sc O O O Sc O Sc Sc O O O Tc O O O O Tc O O O O", "tags": "0100101101011100000011111000011001011101100101010000111000100011111111112112211222121222121121121111222111121211222221222121222221211211121121111111111111111111111111111111", "positions_angstrom": [[6.141, 8.973, 7.701], [9.832, 5.201, 11.662], [9.391, 1.949, 9.461], [10.166, 5.298, 6.655], [0.985, 7.787, 10.277], [6.963, 2.756, 8.814], [8.337, 3.191, 9.584], [0.871, 10.127, 13.722], [1.742, 6.793, 5.883], [4.448, 8.592, 10.796], [8.683, 5.002, 7.261], [8.222, 8.457, 12.27], [8.2, 4.954, 11.784], [3.479, 1.758, 15.794], [5.403, 3.307, 6.856], [3.148, 7.397, 8.06], [1.824, 9.548, 8.384], [3.17, 6.574, 6.655], [3.683, 3.306, 8.834], [4.172, 9.455, 9.45], [5.619, 9.262, 11.666], [8.903, 0.416, 11.566], [7.727, 5.238, 13.309], [3.283, 3.672, 10.432], [4.907, 7.109, 10.464], [0.199, 6.823, 6.405], [8.494, 9.266, 6.977], [4.538, 7.1, 5.927], [6.724, 8.22, 5.406], [3.096, 2.456, 11.538], [1.235, 3.685, 12.908], [7.877, 6.436, 7.04], [0.592, 8.653, 8.971], [1.839, 4.481, 10.517], [10.077, 9.801, 9.454], [9.033, 0.414, 9.941], [1.638, 7.832, 11.754], [6.634, 8.661, 12.763], [7.638, 0.006, 9.215], [6.685, 6.057, 14.287], [7.047, 6.97, 18.024], [3.407, 5.007, 6.907], [8.854, 4.558, 8.834], [1.569, 6.331, 12.359], [5.357, 8.448, 6.344], [7.1, 10.039, 13.594], [4.016, 9.436, 6.686], [3.158, 2.401, 14.323], [8.147, 7.855, 6.195], [7.968, 3.675, 6.576], [6.979, 1.038, 6.868], [7.304, 10.127, 7.689], [2.252, 2.393, 12.955], [5.525, 5.655, 10.314], [3.608, 4.595, 18.1], [4.506, 4.257, 7.822], [0.11, 7.644, 7.807], [5.345, 5.358, 8.736], [6.021, 7.305, 13.398], [3.329, 9.028, 8.134], [9.567, 7.525, 5.427], [6.842, 2.643, 7.204], [8.066, 3.443, 11.164], [9.721, 10.288, 13.99], [3.119, 8.465, 11.703], [8.573, 9.98, 12.844], [4.543, 4.556, 11.023], [0.522, 5.104, 15.725], [7.063, 5.73, 10.859], [0.942, 4.909, 11.845], [0.86, 8.868, 12.719], [1.446, 0.967, 13.028], [10.345, 3.643, 25.592], [3.354, 9.38, 20.196], [8.433, 2.828, 19.829], [10.343, 10.334, 24.067], [5.094, 9.216, 23.78], [6.806, 5.381, 21.942], [1.585, 6.795, 21.499], [5.093, 6.494, 23.58], [5.094, 3.964, 23.77], [6.841, 3.644, 25.59], [3.291, 2.682, 21.674], [8.593, 9.219, 23.774], [5.09, 1.625, 21.483], [6.843, 5.082, 24.061], [10.346, 6.45, 25.532], [10.341, 1.2, 25.544], [10.139, 3.284, 18.184], [1.592, 9.214, 23.775], [10.337, 5.378, 21.939], [3.414, 5.367, 21.912], [1.592, 7.742, 25.164], [3.325, 0.115, 21.867], [3.301, 4.181, 20.183], [8.594, 3.969, 23.778], [6.86, 2.655, 21.748], [5.113, 0.388, 19.878], [10.092, 7.749, 15.89], [6.897, 9.355, 20.201], [5.101, 1.243, 23.583], [8.593, 6.496, 23.578], [3.34, 8.89, 25.594], [6.827, 0.099, 21.882], [10.346, 7.894, 21.684], [6.356, 9.448, 18.158], [6.887, 4.115, 20.252], [1.593, 2.495, 25.169], [8.62, 6.759, 21.479], [5.093, 7.743, 25.167], [1.533, 0.381, 19.889], [8.002, 9.294, 16.324], [10.345, 5.08, 24.061], [3.344, 6.447, 25.536], [1.598, 6.491, 23.578], [10.342, 8.891, 25.591], [3.343, 10.328, 24.066], [0.853, 1.504, 18.166], [6.842, 6.45, 25.535], [6.844, 8.892, 25.593], [8.594, 1.248, 23.583], [1.59, 1.574, 21.498], [1.595, 3.962, 23.774], [8.583, 8.203, 19.958], [3.344, 3.641, 25.591], [3.344, 5.08, 24.061], [8.592, 7.746, 25.163], [5.095, 2.496, 25.165], [3.346, 1.199, 25.535], [8.574, 1.492, 21.449], [1.589, 1.242, 23.586], [1.662, 8.282, 20.03], [4.093, 0.241, 15.774], [6.844, 10.334, 24.068], [10.328, 4.197, 20.129], [10.369, 0.12, 21.892], [1.672, 2.872, 19.67], [8.594, 2.496, 25.17], [0.023, 6.22, 18.18], [7.142, 1.492, 17.679], [6.848, 1.201, 25.543], [10.343, 2.686, 21.52], [7.018, 4.075, 18.109], [10.327, 9.372, 20.171], [8.37, 2.722, 17.507], [9.626, 1.315, 16.941], [6.806, 8.084, 16.791], [2.134, 1.744, 16.746], [6.776, 7.829, 21.707], [5.078, 8.252, 20.15], [5.091, 3.11, 19.977], [5.18, 0.554, 17.803], [8.253, 3.431, 16.009], [0.221, 9.896, 18.087], [8.619, 5.352, 20.05], [5.33, 4.413, 16.917], [1.57, 5.367, 20.085], [3.164, 9.065, 16.368], [9.924, 9.868, 16.297], [1.398, 9.802, 15.221], [7.465, 6.938, 15.436], [5.13, 5.677, 20.146], [0.591, 6.528, 16.607], [5.16, 8.192, 16.188], [3.513, 9.744, 18.15], [5.674, 5.105, 15.062], [2.204, 7.217, 16.583], [5.1, 6.81, 21.505], [4.666, 2.457, 16.667], [8.62, 0.171, 19.961], [4.319, 5.85, 17.889], [3.446, 7.824, 21.759]]}, "structure_after_r2SCAN": {"cell_angstrom": [10.5, 10.5, 31.0], "elements": "O O O O O O Si Si O Si Si O Si Si O O O Si O O O O O Si O Si O O O O O O Si O O Si Si Si O Si O O O O Si O O O Si O O Si Si Si O Si O O O Si O Si O O O Si O O O Si O O O Hf O Hf O O Hf O O O O O Hf Hf O O O O O O Hf O Hf O O O O Hf O O O O O O Hf Hf Hf Hf O O Hf O O O Hf Hf O O O Hf O O O Hf Hf Hf O Hf O O O Hf Hf O O Hf O O O O O Hf Tc O Tc O O O O Sc O O O Sc O Sc Sc O O O Tc O O O O Tc O O O O", "tags": "0100101101011100000011111000011001011101100101010000111000100011111111112112211222121222121121121111222111121211222221222121222221211211121121111111111111111111111111111111", "positions_angstrom": [[6.141, 8.973, 7.701], [9.829, 5.301, 11.524], [9.391, 1.949, 9.461], [10.166, 5.298, 6.655], [1.026, 7.771, 10.243], [6.963, 2.756, 8.814], [8.339, 3.192, 9.582], [0.889, 10.217, 13.58], [1.742, 6.793, 5.883], [4.463, 8.619, 10.8], [8.683, 5.002, 7.261], [8.242, 8.565, 12.198], [8.22, 5.007, 11.722], [3.54, 1.914, 15.46], [5.403, 3.307, 6.856], [3.148, 7.397, 8.06], [1.824, 9.548, 8.384], [3.17, 6.574, 6.655], [3.683, 3.306, 8.834], [4.172, 9.455, 9.45], [5.618, 9.348, 11.64], [8.896, 0.509, 11.532], [7.795, 5.33, 13.246], [3.265, 3.753, 10.37], [4.949, 7.152, 10.45], [0.199, 6.823, 6.405], [8.494, 9.266, 6.977], [4.538, 7.1, 5.927], [6.724, 8.22, 5.406], [3.026, 2.482, 11.353], [1.149, 3.713, 12.725], [7.877, 6.436, 7.04], [0.592, 8.653, 8.971], [1.86, 4.625, 10.424], [10.077, 9.801, 9.454], [9.037, 0.422, 9.922], [1.65, 7.861, 11.727], [6.663, 8.755, 12.71], [7.638, 0.006, 9.215], [6.701, 6.11, 14.186], [7.007, 7.237, 18.013], [3.407, 5.007, 6.907], [8.854, 4.558, 8.834], [1.545, 6.377, 12.359], [5.357, 8.448, 6.344], [7.119, 10.12, 13.56], [4.016, 9.436, 6.686], [3.199, 2.579, 14.024], [8.147, 7.855, 6.195], [7.968, 3.675, 6.576], [6.979, 1.038, 6.868], [7.304, 10.127, 7.689], [2.203, 2.466, 12.758], [5.521, 5.681, 10.306], [3.379, 4.652, 17.522], [4.506, 4.257, 7.822], [0.11, 7.644, 7.807], [5.345, 5.358, 8.736], [6.093, 7.39, 13.328], [3.329, 9.028, 8.134], [9.567, 7.525, 5.427], [6.842, 2.643, 7.204], [8.086, 3.476, 11.157], [9.755, 10.396, 13.895], [3.147, 8.459, 11.721], [8.579, 10.075, 12.802], [4.517, 4.608, 11.014], [0.814, 5.282, 15.182], [7.064, 5.75, 10.811], [0.924, 4.995, 11.739], [0.84, 8.95, 12.6], [1.428, 1.042, 12.856], [10.54, 4.22, 25.182], [3.529, 9.88, 19.883], [8.304, 3.091, 19.225], [10.538, 10.911, 23.657], [5.288, 9.792, 23.369], [7.041, 5.928, 21.524], [1.809, 7.28, 21.109], [5.287, 7.07, 23.17], [5.289, 4.541, 23.36], [7.036, 4.221, 25.179], [3.486, 3.253, 21.222], [8.788, 9.796, 23.364], [5.26, 2.151, 21.041], [7.038, 5.659, 23.65], [10.54, 7.027, 25.122], [10.536, 1.777, 25.134], [10.264, 3.563, 17.878], [1.787, 9.791, 23.365], [10.577, 5.889, 21.491], [3.573, 5.943, 21.504], [1.787, 8.318, 24.754], [3.522, 0.695, 21.479], [3.525, 4.676, 19.64], [8.789, 4.546, 23.368], [7.023, 3.215, 21.31], [5.294, 0.814, 19.486], [10.285, 7.844, 15.482], [7.104, 9.816, 19.857], [5.296, 1.82, 23.173], [8.788, 7.073, 23.167], [3.535, 9.467, 25.184], [7.001, 0.65, 21.474], [10.531, 8.38, 21.345], [6.544, 9.748, 17.836], [7.024, 4.62, 19.765], [1.788, 3.072, 24.758], [8.811, 7.192, 21.065], [5.287, 8.32, 24.756], [1.736, 0.841, 19.546], [8.214, 9.221, 16.134], [10.54, 5.657, 23.65], [3.538, 7.024, 25.126], [1.792, 7.068, 23.168], [10.536, 9.468, 25.181], [3.538, 10.905, 23.656], [0.957, 1.852, 17.845], [7.037, 7.027, 25.125], [7.038, 9.469, 25.182], [8.789, 1.826, 23.173], [1.763, 2.142, 21.083], [1.79, 4.539, 23.364], [8.787, 8.624, 19.574], [3.539, 4.218, 25.181], [3.539, 5.657, 23.651], [8.787, 8.323, 24.752], [5.29, 3.073, 24.755], [3.54, 1.776, 25.125], [8.725, 2.005, 21.018], [1.784, 1.819, 23.176], [1.859, 8.756, 19.685], [4.14, 0.403, 15.376], [7.038, 10.911, 23.658], [10.642, 4.762, 19.583], [10.562, 0.676, 21.514], [1.856, 3.334, 19.263], [8.788, 3.073, 24.759], [0.192, 6.239, 17.713], [7.178, 1.808, 17.158], [7.042, 1.778, 25.133], [10.443, 3.191, 20.939], [7.07, 4.498, 17.663], [10.517, 9.818, 19.884], [8.476, 2.989, 17.193], [9.708, 1.559, 16.656], [6.862, 8.208, 16.664], [2.2, 1.949, 16.391], [6.975, 8.365, 21.365], [5.259, 8.693, 19.792], [5.249, 3.53, 19.44], [5.341, 0.817, 17.412], [8.453, 3.807, 15.743], [0.407, 10.211, 17.824], [8.825, 5.708, 19.651], [5.306, 4.53, 16.647], [1.822, 5.898, 19.632], [3.244, 9.294, 16.123], [10.006, 10.066, 16.129], [1.464, 9.942, 15.054], [7.4, 6.874, 15.45], [5.311, 6.056, 19.88], [0.798, 6.634, 16.157], [5.239, 8.403, 16.02], [3.678, 10.065, 17.835], [5.581, 5.175, 14.785], [2.378, 7.371, 16.24], [5.282, 7.328, 21.144], [4.734, 2.595, 16.32], [8.823, 0.593, 19.605], [4.218, 5.845, 17.766], [3.647, 8.395, 21.446]]}, "run_times": ["melt and quench of 2 cells with the learned potential PET-MAD, 64 runs (172 atoms): 2,296 to 7,483 s each on 4 vCPUs (AMD EPYC, Intel Xeon).", "r²SCAN relaxation, 128 runs (172 atoms): 174 to 1,281 s each on 16 vCPUs (AMD EPYC, Intel Xeon).", "HSE06 single point, 4 runs (172 atoms): 741 to 2,002 s each on 16 vCPUs (AMD EPYC, Intel Xeon)."]}